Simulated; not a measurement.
{"formula": "Rb2YbI4", "space_group": "I4/mmm", "property": "Bader charges", "method": {"name": "r²SCAN+rVV10, with Bader's analysis of the density", "program": "our DFT code", "known_error": "In our tests on over 100 crystals, our DFT code's and VASP's mean charges of an element differed by 0.01 e in the median, and by about 0.3 e at most, in perchlorates, where our DFT code's match a calculation with all the electrons."}, "notes": ["A Bader charge is not an oxidation state: in a salt it's usually smaller, and in an alloy it also counts how the atoms share the space.", "Our own script averages the atoms' charges, and gives any maximum of the density on a bond between two like atoms of a non-metal or metalloid to those atoms.", "The values leave out spin–orbit coupling.", "The remaining notes are on the crystal's structure and ground state.", "r²SCAN binds trivalent Yb too weakly, by about 0.6 eV for each Yb atom beyond its usual error, and divalent YbCl₂ by 0.4, in our tests against measurement.", "r²SCAN puts ytterbium's filled 4f states too high, so the real gap may be much wider than r²SCAN's.", "With spin–orbit coupling a gap in r²SCAN+rVV10 is usually too narrow, so it needn't be nearer the real one than the gap without."], "structure": {"cell": {"a": 6.011, "c": 18.299}, "sites": [["Rb", "4e", 0, 0, 0.3632], ["Yb", "2a", 0, 0, 0], ["I", "4c", 0, 0.5, 0], ["I", "4e", 0, 0, 0.1685]], "relaxed_in": "r²SCAN+rVV10", "starting_structure": "a calculated one from the Alexandria database"}, "values": {"mean_charges_e": {"Rb": 0.86, "Yb": 1.46, "I": -0.8}, "mean_basin_volumes_Å3": {"Rb": 32.9, "Yb": 17.1, "I": 57.1}}, "ground_state": {"method": "r²SCAN+rVV10", "program": "our DFT code", "energy_above_hull_meV_per_atom": 59, "magnetic_order": "none"}, "notes_on_the_results": {"notes": ["The basins leave out 6% of the cell, where the density is under 0.001 electrons per bohr³."]}, "run_times": {"this_property": ["Our DFT code, r²SCAN+rVV10 single point with Bader charges (7 atoms, 147 k-points): 30 s on 4 vCPUs (Intel Xeon)."]}}